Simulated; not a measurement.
{"formula": "In4Ti3Br12", "space_group": "Cm", "property": "magnetic ground state among collinear orders", "method": {"name": "r²SCAN+U+rVV10 (U = 1.4 eV on Ti)", "program": "dft", "known_error": "On oxides and halides with a U in our tests, it told rightly whether a magnet has a net moment or is an antiferromagnet in 158 of 184, missed measured ordered moments by 0.3 μB on average, and gave an order to 10 of 11 that really have none. Its competing phases and elements may have used one too. Put on one zero, their energies agreed within 0.13 meV per atom in nine of ten, but about one magnetic run in fifty ended in another state."}, "notes": ["The moments are spins alone, and a site's is that within a sphere whose radius is about 0.4 of its atom's shortest bond.", "A label such as Ti2 counts that element's sites, in the structure's order.", "In our tests on five chlorides and bromides, the gap in r²SCAN with a U was up to 1.5 eV too narrow.", "With a U, an order of the d orbitals can distort a crystal far more than it really does."], "caution": "Some of these results are doubtful; see the notes after them.", "values": {"magnetic_order": "antiferromagnetic", "kind_of_order_is_decided_in_this_method": false, "net_moment_μB_per_formula_unit": 0.0, "site_moments_μB": {"Ti2": [1.36, -1.36], "Ti1": [1.08, -1.08], "Ti3": [0.84, -0.84]}, "list_of_orders": [{"order": "spins opposed in none of the Ti1–Ti2 pairs at 3.08 Å, all of the Ti2–Ti3 pairs at 3.25 Å, 2/3 of the Ti2–Ti2 pairs at 7.37 Å, none of the Ti1–Ti3 pairs at 7.41 Å and all at 7.43 Å", "energy_meV_per_magnetic_atom": -17.1}, {"order": "the ground state's order (spins opposed in none of the Ti1–Ti2 pairs at 3.08 Å, all of the Ti2–Ti3 pairs at 3.25 Å, 2/3 of the Ti2–Ti2 pairs at 7.37 Å, all of the Ti1–Ti3 pairs at 7.41 Å and none at 7.43 Å)", "energy_meV_per_magnetic_atom": -17.0}, {"order": "spins opposed in none of the Ti1–Ti2 pairs at 3.08 Å, all of the Ti2–Ti3 pairs at 3.25 Å, none of the Ti2–Ti2 pairs at 7.37 Å, all of the Ti1–Ti3 pairs at 7.41 Å and all at 7.43 Å", "energy_meV_per_magnetic_atom": -16.7}, {"order": "parallel spins", "energy_meV_per_magnetic_atom": 0}, {"order": "spins opposed in all of the Ti1–Ti2 pairs at 3.08 Å, all of the Ti2–Ti3 pairs at 3.25 Å, 2/3 of the Ti2–Ti2 pairs at 7.37 Å, none of the Ti1–Ti3 pairs at 7.41 Å and all at 7.43 Å", "energy_meV_per_magnetic_atom": 15.5}]}, "structure": {"cell": {"a": 12.755, "b": 7.373, "c": 13.015, "beta": 107.67}, "sites": [["In", "2a", 0, 0, 0], ["In", "2a", 0.1678, 0, 0.592], ["In", "2a", 0.3661, 0, 0.2168], ["In", "2a", 0.5978, 0, 0.8242], ["Ti", "2a", 0.6683, 0, 0.1543], ["Ti", "2a", 0.7545, 0, 0.4025], ["Ti", "2a", 0.8483, 0, 0.6638], ["Br", "2a", 0.0516, 0, 0.7786], ["Br", "2a", 0.4691, 0, 0.0314], ["Br", "2a", 0.6409, 0, 0.5419], ["Br", "2a", 0.8754, 0, 0.2713], ["Br", "4b", 0.128, 0.2511, 0.2809], ["Br", "4b", 0.2121, 0.2516, 0.0292], ["Br", "4b", 0.3056, 0.252, 0.7807], ["Br", "4b", 0.3851, 0.2557, 0.5334]], "relaxed_in": "r²SCAN+U+rVV10 (U = 1.4 eV on Ti)", "starting_structure": "a calculated one from the Materials Cloud three-dimensional crystals database, as copied in the data set Massive Atomic Diversity"}, "ground_state": {"method": "r²SCAN+U+rVV10", "program": "dft", "energy_above_hull_meV_per_atom": 3}, "notes_on_the_results": {"notes": ["By their coarse meshes of k-points, the list's energies can be several meV off.", "The crystal's relaxation began in space group R-3m with 19 atoms in the primitive cell, and didn't keep that symmetry.", "The magnetic order is undecided, since the lowest states are too close to rank with confidence. One of them has a net moment of 2.0 μB per formula unit, and the values are for another. Spins are parallel out to 3.08 Å, and opposed in all of the Ti2–Ti3 pairs at 3.25 Å. The spins form (011) layers 1.6 Å apart, two up and two down.", "This is the lowest state found from 31 collinear starts. The list's distances and energies, per Ti, are from rougher runs with fewer k-points, on one structure close to the final one. With the two compared states relaxed and with the full k-points, this state lies 14.3 meV per Ti below the state that parallel spins led to. The order that is lowest in the list has no final run to set against this one, so the pattern of the opposed spins is in doubt. Some spins of a parallel start turned over by themselves, so there is no relaxed parallel state to compare with. The gap depends on the order: in r²SCAN+U+rVV10 and on the same k-points, another state, with a net moment of 2.0 μB per formula unit, has a gap that is 0.12 eV narrower. The list leaves out further states, from 0.0 up.", "The electrons with a U may settle in several states, and this is the lowest that a search found in this cell. The orbitals with a U have less symmetry than the starting structure, and the atoms were free to follow. A run that starts from free atoms' orbitals, with high parallel spins, ends instead in another insulating state. That lies 11 meV per atom above the lowest state that a search of the orbitals finds, with both on a starting guess that a learned potential had relaxed and DFT hadn't."]}}